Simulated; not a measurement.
{"formula": "CuMg14MnO16", "space_group": "Pmmm", "property": "band gap", "method": {"name": "HSE06, without phonons or spin–orbit coupling", "program": "dft", "known_error": "In our tests on 44 magnetic insulators of 3d metals, HSE06 missed the measured gap, mostly an edge of absorption, by 0.7 eV on average, and was usually too wide."}, "notes": ["Whether the gap is direct is left open, since the calculated cell is nearly 16 copies of a smaller one, whose bands it folds together.", "HSE06 can hold up moments and open a false gap in a compound that is really a metal, as many with one d electron or a mixed valence are.", "The remaining notes are on the crystal's structure and ground state.", "r²SCAN binds monovalent Cu in oxides too weakly against divalent Cu and the metal, by about 0.1 eV for each Cu atom in our test against measurement. So it makes Cu₂O unstable against CuO and Cu, though the real one is stable.", "r²SCAN+U can choose the wrong magnetic order, or give one to a crystal that really has none."], "caution": "Some of these results are doubtful; see the notes after them.", "structure": {"cell": {"a": 4.207, "b": 8.424, "c": 8.485}, "sites": [["Cu", "1a", 0, 0, 0], ["Mg", "1c", 0, 0, 0.5], ["Mg", "1g", 0, 0.5, 0.5], ["Mg", "2o", 0.5, 0.2455, 0], ["Mg", "2p", 0.5, 0.249, 0.5], ["Mg", "2s", 0.5, 0, 0.2491], ["Mg", "2t", 0.5, 0.5, 0.253], ["Mg", "4u", 0, 0.2474, 0.2509], ["Mn", "1e", 0, 0.5, 0], ["O", "1b", 0.5, 0, 0], ["O", "1d", 0.5, 0, 0.5], ["O", "1f", 0.5, 0.5, 0], ["O", "1h", 0.5, 0.5, 0.5], ["O", "2m", 0, 0.2542, 0], ["O", "2n", 0, 0.2504, 0.5], ["O", "2q", 0, 0, 0.2575], ["O", "2r", 0, 0.5, 0.2558], ["O", "4v", 0.5, 0.2503, 0.2487]], "relaxed_in": "r²SCAN+U (U = 1.7 eV on Mn)", "starting_structure": "a calculated one from the Materials Project"}, "values": {"band_gap_eV": 0.13, "gap_type": null, "least_direct_gap_eV": null, "sizes_of_the_largest_moments_within_atomic_spheres_μB": {"Mn": 4.04, "Cu": 0.63}}, "ground_state": {"method": "r²SCAN+U", "program": "dft", "energy_above_hull_meV_per_atom": 32, "band_gap_eV": 0.0, "magnetic_order": "ferrimagnetic", "kind_of_order_is_decided_in_this_method": false}, "notes_on_the_results": {"notes": ["HSE06's state is the lower of two that were found with the d or f orbitals filled differently, by 2 meV per atom.", "The remaining notes are on the crystal's structure and ground state.", "The magnetic order is undecided, since the lowest states are too close to rank with confidence.", "The ground state's Fermi level lies about 1.1 eV below a gap of about 1.6 eV, with 1 hole between them for every 32 atoms.", "The crystal comes out as a metal with its U, which suits insulators: a U favours moments, and an order of charges or orbitals that would open a gap can be missed."]}, "run_times": {"this_property": ["HSE06 single point with band energies, 3 runs (32 atoms, 72 k-points, spin-polarised): from 1.7 min to 1.8 min (both of those: bands at 6 k-points) on 32 vCPUs (AMD EPYC), summing to 5.3 min.", "PBEsol+U single point, 2 runs (32 atoms, 8 k-points, spin-polarised): 13 s each on 4 vCPUs (AMD EPYC).", "PBEsol+U search for the lowest filling of the orbitals (32 atoms, 8 k-points, spin-polarised, light settings): 17 s on 4 vCPUs (AMD EPYC).", "Together these used 2.9 vCPU-hours."]}}